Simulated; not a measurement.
{"formula": "BaRh2Ge2", "space_group": "I4/mmm", "property": "Seebeck coefficient against doping and temperature", "of": {"carriers": "electrons"}, "method": {"name": "Boltzmann equation at a constant relaxation time, on HSE06's bands with spin–orbit coupling, as our own script fitted them to its levels and r²SCAN's", "program": "The DFT code and BoltzTraP2 26.3.1", "known_error": "In our tests on five undoped semimetals at 300 K, it had the wrong sign in two, and missed the measured coefficients by 8 to 79 μV/K, while it gave another, Fe₂VAl, a false gap of about 1 eV. In later tests with the DFT code on ScAs and WSi₂, whose bands overlap by over 1 eV, it had the right signs, and missed their small coefficients by up to 7 μV/K. Our only test on a doped crystal whose bands overlap by over 0.1 eV in r²SCAN was Cu₃SbSe₄, which is really a semiconductor, and there it missed measured coefficients by up to 370 μV/K."}, "notes": ["Each mass is that of one parabolic band with as many electrons and the same conductivity or Seebeck coefficient. Those are of the electrons alone, and count the undoped crystal's own among them.", "The values without an axis are for grains of all orientations side by side.", "While one sign of carrier conducts, the coefficient depends on how the relaxation time changes with energy, and not on its length. The second set of values has scattering in proportion to the density of states, which in doped crystals missed measurements by more, nearly always falling short, and sometimes had the wrong sign. Among undoped semimetals it had the measured sign in CoSi, NbP, NbAs, TaAs and ScAs, but on r²SCAN's bands not in Fe₂VAl.", "Doping only moves the Fermi level in the static crystal's bands, which is crude at 10²¹ per cm³. Phonon drag and polarons are left out, and whether the crystal can be so doped or so heated isn't calculated."], "caution": "Some of these results are doubtful; see the notes after them.", "structure": {"cell": {"a": 4.186, "c": 12.213}, "sites": [["Ba", "2a", 0, 0, 0], ["Rh", "4d", 0, 0.5, 0.25], ["Ge", "4e", 0, 0, 0.3513]], "relaxed_in": "r²SCAN", "starting_structure": "a calculated one from the Materials Project"}, "values": {"net_doping_per_cm3": [1e+18, 1e+19, 1e+20, 1e+21], "seebeck_coefficient_microvolt_per_K": {"300 K": [1, 1, 1, 0], "600 K": [2, 2, 2, -2], "900 K": [1, 1, 1, -4]}, "seebeck_coefficient_with_scattering_by_density_of_states_microvolt_per_K": {"300 K": [-1, 0, 0, 4], "600 K": [1, 1, 1, 9], "900 K": [4, 4, 4, 13]}, "seebeck_coefficient_by_axis_microvolt_per_K": {"a": {"300 K": [-2, -2, -2, -4], "600 K": [-5, -5, -5, -9], "900 K": [-9, -9, -9, -15]}, "c": {"300 K": [4, 4, 4, 3], "600 K": [8, 8, 8, 6], "900 K": [10, 10, 10, 8]}}, "conductivity_over_relaxation_time_1e18_per_ohm_m_s": {"300 K": [230, 230, 230, 230], "600 K": [230, 230, 230, 230], "900 K": [230, 230, 230, 230]}, "conductivity_over_relaxation_time_by_axis_1e18_per_ohm_m_s": {"a": {"300 K": [160, 160, 170, 170], "600 K": [170, 170, 170, 170], "900 K": [170, 170, 170, 180]}, "c": {"300 K": [360, 360, 360, 340], "600 K": [360, 360, 360, 340], "900 K": [370, 370, 360, 350]}}, "undoped_seebeck_coefficient_microvolt_per_K": {"300 K": 1, "600 K": 2, "900 K": 1}, "undoped_seebeck_coefficient_with_scattering_by_density_of_states_microvolt_per_K": {"300 K": -1, "600 K": 1, "900 K": 4}, "undoped_seebeck_coefficient_by_axis_microvolt_per_K": {"a": {"300 K": -2, "600 K": -5, "900 K": -9}, "c": {"300 K": 4, "600 K": 8, "900 K": 10}}, "undoped_conductivity_over_relaxation_time_1e18_per_ohm_m_s": {"300 K": 230, "600 K": 230, "900 K": 230}, "undoped_conductivity_over_relaxation_time_by_axis_1e18_per_ohm_m_s": {"a": {"300 K": 160, "600 K": 170, "900 K": 170}, "c": {"300 K": 360, "600 K": 360, "900 K": 370}}, "undoped_carriers_of_each_sign_per_cm3": {"300 K": 2e+21, "600 K": 2e+21, "900 K": 2e+21}, "fermi_level_above_the_conduction_band_bottom_eV": {"300 K": [0.77, 0.77, 0.78, 0.89], "600 K": [0.77, 0.77, 0.78, 0.89], "900 K": [0.77, 0.77, 0.78, 0.88]}, "conductivity_mass_in_electron_masses": {"300 K": [0.74, 0.74, 0.75, 0.84], "600 K": [0.74, 0.74, 0.75, 0.83], "900 K": [0.74, 0.74, 0.75, 0.82]}, "seebeck_mass_in_electron_masses": {"300 K": [0.4, 0.41, 0.41, 0.63], "600 K": [0.47, 0.47, 0.49, 0.73], "900 K": [0.58, 0.58, 0.59, 0.84]}, "highest_power_factor_over_relaxation_time_1e10_W_per_m_K2_s": {"300 K": 0.0034, "600 K": 0.064, "900 K": 0.36}, "doping_at_that_power_factor_per_cm3": {"300 K": 1e+21, "600 K": 1e+21, "900 K": 1e+21}, "seebeck_coefficient_at_that_power_factor_microvolt_per_K": {"300 K": 0, "600 K": -2, "900 K": -4}, "overlap_of_these_bands_eV": 1.71}, "ground_state": {"method": "r²SCAN", "program": "dft", "energy_above_hull_meV_per_atom": 0, "magnetic_order": "none"}, "notes_on_the_results": {"notes": ["The bands are r²SCAN's, corrected by a fit to HSE06's own levels at 56 k-points. Near the edges the fit misses a point that is left out of it by about 13 meV, on average.", "The bands have an overlap of 1.71 eV, against an overlap of 1.55 eV in r²SCAN with spin–orbit coupling. A narrow gap or an overlap can change much with the method, and these results with it.", "Within 0.3 eV of their bottom, the conduction bands have minima at the zone-boundary point k = (0.5, 0.5, 0.5) (2 valleys). Here k is in the reciprocal axes of the conventional cell. Valleys with a barrier of under 15 meV between them count as one.", "BoltzTraP2 interpolated the bands from 792 k-points that symmetry leaves distinct, and misses further points in and around the overlap by about 5 meV.", "If the real crystal has a gap, even HSE06 may leave it too narrow or closed, since the structure was relaxed without one, which can move the bonds that set it.", "The undoped crystal's own electrons and holes change the coefficient by 10 μV/K or more up to 10²¹ per cm³ at 300 K, up to 10²¹ at 600 K and up to 10²¹ at 900 K, and the second set's often at heavier doping and lower temperature too. Those values, of which some even have their sign reversed, hang on the overlap, and on giving electrons and holes the same relaxation time.", "The undoped values hang on the overlap, and the coefficient above all on the assumption that electrons and holes have the same relaxation time. At 300 K the two sets disagree even in its sign, so the bands alone don't settle it.", "The highest power factor is sought among the dopings of 10¹⁷ to 10²¹ per cm³ that give the coefficient the carriers' own sign, and leave the Fermi level within 0.5 eV of the overlap. At 300, 600 and 900 K it is still rising at one of those limits. At 300, 600 and 900 K its coefficient is under 100 μV/K in size, so the carriers' own conduction of heat would leave a poor thermoelectric.", "The remaining notes are on the crystal's structure and ground state.", "Learned potentials relaxed some other structures of this formula and put them higher, and DFT didn't calculate them, so one may still be lower."]}, "run_times": {"this_property": ["r²SCAN+SOC single point with band energies, 10 runs (5 atoms, 512 k-points): from 8 s (bands at 12 k-points) to 19 s (bands at 125 k-points) on 16 vCPUs (AMD EPYC), summing to 2.6 min.", "Gaussian-process model of a hybrid's correction to the bands, 4 runs: 1 to 2 s each on 4 vCPUs (Intel Xeon), summing to 7 s.", "HSE06+SOC single point with band energies, 3 runs (5 atoms, 75 k-points, light settings): from 4.5 min (bands at 13 k-points) to 5.3 min (bands at 18 k-points) on 16 vCPUs (AMD EPYC), summing to 15 min.", "BoltzTraP2, band interpolation and Boltzmann transport (5 atoms, 9 bands, 792 irreducible k-points): 31 s on 4 vCPUs (Intel Xeon).", "BoltzTraP2, band interpolation and search for valleys (5 atoms, 9 bands, 792 irreducible k-points): 26 s on 4 vCPUs (Intel Xeon).", "Together these used 4.7 vCPU-hours."]}}